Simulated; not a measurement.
{"material": "amorphous P₀.₆Si₀.₄O₂.₃ on GaN", "family": "amorphous insulators on GaN and silicon carbide", "design": {"channel": "GaN", "host": "P", "guest": "Si", "share": 0.4, "nitrogen": 0}, "what": "one periodic stack of amorphous P₀.₆Si₀.₄O₂.₃ and GaN(0001), with two interfaces", "formula": "Ga120H18N120O94P22Si15", "method": "Quenched from the melt with the learned potential PET-MAD, and partly relaxed in r²SCAN with the channel's inner planes held. The barriers use this stack's line-up, HSE06 edges for the channel, and dielectric-dependent PBE0 edges for the vibrating glass. The channel is two mirrored halves, whose backs are capped with hydrogen and face each other across a gap.", "check_against_measurements": {"summary": "Barriers for holes were compared with 18 photoemission values from three groups, mostly of simple oxides on GaN. A change of insulator within one group's values was 0.63 eV off, against 1.03 eV for predicting no change, but among the metal oxides alone it was hardly better than predicting no change. Barriers for electrons failed the same check (1.6 eV off, no better than no change), and oxynitrides, the interface's own dipole and the other properties are unchecked.", "properties": {"barrier for holes": {"bar": "missed, with an error in a change of 0.63 eV, where 0.5 was allowed and predicting no change gives 1.03", "least_change_taken_as_resolved": "0.65 eV"}}, "failed": {"barrier for electrons": "an error in a change of 1.63 eV, against a bar of 0.50 and 1.60 for predicting no change"}}, "known_limit": "Against 12 measured cases on GaN and SiC, ten of this method's conduction edges were within about 0.8 eV, as often high as low. MgO's was about 3 eV too low, and that of an oxide of Al and Ti 1.5 eV too high. So a change in the barrier for electrons between insulators was no better than predicting none.", "caveats": ["By our own rule, a cell is partly crystallised if its cations' strongest Bragg peak is over half a perfect crystal's. Glassy ones have 0.15 to 0.4 of it, and some lie between.", "The hybrid's gaps of these glasses can miss those of real films by about 2 eV either way. Silica's is 9.9 eV against a measured 8.9 (Afanas'ev and Stesmans, 2000), and MgO's barriers on GaN are 2.3 eV for holes and 0.1 for electrons, against a measured 1.2 and 2.8 (Supardan and colleagues, 2019)."], "quench_ps": 13.8, "partly_crystallised": false, "strongest_bragg_peak_of_the_cations": 0.202, "barriers_ev": {"electrons": null, "holes": null}, "r2scan_gap_at_one_k_point_ev": 0.168, "largest_force_left_ev_angstrom": 0.255, "structure_from_learned_potential": {"lattice_angstrom": [[9.567, 5.524, 0.0], [-9.567, 5.524, 0.0], [0.0, 0.0, 49.876]], "sites_fractional": [["Ga", 0.9983, 0.4957, 0.5614], ["Ga", 0.1698, 0.8345, 0.5636], ["Ga", 0.9928, 0.9939, 0.5636], ["Ga", 0.1664, 0.3328, 0.5593], ["Ga", 0.3377, 0.6607, 0.562], ["Ga", 0.3263, 0.1646, 0.5649], ["Ga", 0.5077, 0.5083, 0.5632], ["Ga", 0.6689, 0.8366, 0.5616], ["Ga", 0.4953, 0.9923, 0.5615], ["Ga", 0.6616, 0.3299, 0.5617], ["Ga", 0.8362, 0.6648, 0.56], ["Ga", 0.8336, 0.1692, 0.5612], ["N", 0.1686, 0.6652, 0.5515], ["N", 0.3327, 0.0026, 0.5504], ["N", 0.1611, 0.1604, 0.5505], ["N", 0.3385, 0.4968, 0.5485], ["N", 0.4999, 0.83, 0.5488], ["N", 0.4947, 0.3325, 0.5515], ["N", 0.672, 0.6716, 0.5487], ["N", 0.8346, 0.0044, 0.5491], ["N", 0.6615, 0.1626, 0.5503], ["N", 0.8301, 0.4934, 0.549], ["N", 0.0043, 0.8326, 0.5501], ["N", 0.9983, 0.3327, 0.5479], ["Ga", 0.1674, 0.6668, 0.511], ["Ga", 0.3331, 0.0009, 0.5108], ["Ga", 0.1659, 0.1649, 0.5108], ["Ga", 0.3348, 0.5001, 0.5099], ["Ga", 0.5003, 0.8328, 0.51], ["Ga", 0.4983, 0.3332, 0.5111], ["Ga", 0.6668, 0.6674, 0.5099], ["Ga", 0.834, 0.0007, 0.5102], ["Ga", 0.6659, 0.1659, 0.5104], ["Ga", 0.8328, 0.4988, 0.5099], ["Ga", 0.0013, 0.834, 0.5106], ["Ga", 0.9995, 0.3331, 0.5095], ["N", 0.0, 0.5, 0.4976], ["N", 0.1667, 0.8333, 0.4976], ["N", 0.0, 0.0, 0.4976], ["N", 0.1667, 0.3333, 0.4976], ["N", 0.3333, 0.6667, 0.4976], ["N", 0.3333, 0.1667, 0.4976], ["N", 0.5, 0.5, 0.4976], ["N", 0.6667, 0.8333, 0.4976], ["N", 0.5, 0.0, 0.4976], ["N", 0.6667, 0.3333, 0.4976], ["N", 0.8333, 0.6667, 0.4976], ["N", 0.8333, 0.1667, 0.4976], ["Ga", 0.0, 0.5, 0.4584], ["Ga", 0.1667, 0.8333, 0.4584], ["Ga", 0.0, 0.0, 0.4584], ["Ga", 0.1667, 0.3333, 0.4584], ["Ga", 0.3333, 0.6667, 0.4584], ["Ga", 0.3333, 0.1667, 0.4584], ["Ga", 0.5, 0.5, 0.4584], ["Ga", 0.6667, 0.8333, 0.4584], ["Ga", 0.5, 0.0, 0.4584], ["Ga", 0.6667, 0.3333, 0.4584], ["Ga", 0.8333, 0.6667, 0.4584], ["Ga", 0.8333, 0.1667, 0.4584], ["N", 0.1667, 0.6667, 0.4456], ["N", 0.3333, 1.0, 0.4456], ["N", 0.1667, 0.1667, 0.4456], ["N", 0.3333, 0.5, 0.4456], ["N", 0.5, 0.8333, 0.4456], ["N", 0.5, 0.3333, 0.4456], ["N", 0.6667, 0.6667, 0.4456], ["N", 0.8333, 1.0, 0.4456], ["N", 0.6667, 0.1667, 0.4456], ["N", 0.8333, 0.5, 0.4456], ["N", 0.0, 0.8333, 0.4456], ["N", 1.0, 0.3333, 0.4456], ["Ga", 0.1667, 0.6667, 0.4063], ["Ga", 0.3333, 1.0, 0.4063], ["Ga", 0.1667, 0.1667, 0.4063], ["Ga", 0.3333, 0.5, 0.4063], ["Ga", 0.5, 0.8333, 0.4063], ["Ga", 0.5, 0.3333, 0.4063], ["Ga", 0.6667, 0.6667, 0.4063], ["Ga", 0.8333, 1.0, 0.4063], ["Ga", 0.6667, 0.1667, 0.4063], ["Ga", 0.8333, 0.5, 0.4063], ["Ga", 0.0, 0.8333, 0.4063], ["Ga", 1.0, 0.3333, 0.4063], ["N", 0.0, 0.5, 0.3935], ["N", 0.1667, 0.8333, 0.3935], ["N", 0.0, 0.0, 0.3935], ["N", 0.1667, 0.3333, 0.3935], ["N", 0.3333, 0.6667, 0.3935], ["N", 0.3333, 0.1667, 0.3935], ["N", 0.5, 0.5, 0.3935], ["N", 0.6667, 0.8333, 0.3935], ["N", 0.5, 0.0, 0.3935], ["N", 0.6667, 0.3333, 0.3935], ["N", 0.8333, 0.6667, 0.3935], ["N", 0.8333, 0.1667, 0.3935], ["Ga", 0.0, 0.5, 0.3543], ["Ga", 0.1667, 0.8333, 0.3543], ["Ga", 0.0, 0.0, 0.3543], ["Ga", 0.1667, 0.3333, 0.3543], ["Ga", 0.3333, 0.6667, 0.3543], ["Ga", 0.3333, 0.1667, 0.3543], ["Ga", 0.5, 0.5, 0.3543], ["Ga", 0.6667, 0.8333, 0.3543], ["Ga", 0.5, 0.0, 0.3543], ["Ga", 0.6667, 0.3333, 0.3543], ["Ga", 0.8333, 0.6667, 0.3543], ["Ga", 0.8333, 0.1667, 0.3543], ["N", 0.1667, 0.6667, 0.3414], ["N", 0.3333, 1.0, 0.3414], ["N", 0.1667, 0.1667, 0.3414], ["N", 0.3333, 0.5, 0.3414], ["N", 0.5, 0.8333, 0.3414], ["N", 0.5, 0.3333, 0.3414], ["N", 0.6667, 0.6667, 0.3414], ["N", 0.8333, 1.0, 0.3414], ["N", 0.6667, 0.1667, 0.3414], ["N", 0.8333, 0.5, 0.3414], ["N", 0.0, 0.8333, 0.3414], ["N", 1.0, 0.3333, 0.3414], ["H", 0.3333, 1.0, 0.321], ["H", 0.1667, 0.1667, 0.321], ["H", 0.3333, 0.5, 0.321], ["H", 0.5, 0.8333, 0.321], ["H", 0.6667, 0.6667, 0.321], ["H", 0.6667, 0.1667, 0.321], ["H", 0.8333, 0.5, 0.321], ["H", 0.0, 0.8333, 0.321], ["H", 1.0, 0.3333, 0.321], ["Ga", 0.992, 0.4998, 0.9946], ["Ga", 0.1679, 0.8377, 0.0009], ["Ga", 0.0027, 0.0025, 0.9974], ["Ga", 0.1687, 0.3362, 0.9995], ["Ga", 0.3328, 0.6631, 0.0042], ["Ga", 0.3326, 0.1659, 0.0068], ["Ga", 0.5033, 0.5012, 0.0008], ["Ga", 0.6683, 0.8282, 0.9984], ["Ga", 0.4989, 0.9933, 0.0022], ["Ga", 0.6671, 0.332, 0.0016], ["Ga", 0.8452, 0.6692, 0.9973], ["Ga", 0.8327, 0.165, 0.0018], ["N", 0.1645, 0.6647, 0.0113], ["N", 0.3365, 0.001, 0.0139], ["N", 0.1668, 0.1683, 0.0129], ["N", 0.3351, 0.4984, 0.0144], ["N", 0.5033, 0.8293, 0.0141], ["N", 0.4997, 0.3328, 0.0133], ["N", 0.6719, 0.6653, 0.012], ["N", 0.833, 0.9962, 0.0115], ["N", 0.663, 0.1622, 0.0132], ["N", 0.8321, 0.4978, 0.013], ["N", 0.0016, 0.8387, 0.0128], ["N", 0.0009, 0.335, 0.012], ["Ga", 0.1644, 0.665, 0.0515], ["Ga", 0.3334, 0.9986, 0.0533], ["Ga", 0.1643, 0.1666, 0.0525], ["Ga", 0.3335, 0.499, 0.0529], ["Ga", 0.5016, 0.8327, 0.0529], ["Ga", 0.5016, 0.3351, 0.053], ["Ga", 0.6685, 0.6672, 0.0514], ["Ga", 0.8333, 0.9986, 0.0514], ["Ga", 0.6665, 0.1665, 0.0525], ["Ga", 0.8348, 0.5011, 0.0516], ["Ga", 0.9988, 0.8338, 0.0516], ["Ga", 0.0006, 0.3351, 0.0513], ["N", 0.0, 0.5, 0.0649], ["N", 0.1667, 0.8333, 0.0649], ["N", 0.0, 0.0, 0.0649], ["N", 0.1667, 0.3333, 0.0649], ["N", 0.3333, 0.6667, 0.0649], ["N", 0.3333, 0.1667, 0.0649], ["N", 0.5, 0.5, 0.0649], ["N", 0.6667, 0.8333, 0.0649], ["N", 0.5, 0.0, 0.0649], ["N", 0.6667, 0.3333, 0.0649], ["N", 0.8333, 0.6667, 0.0649], ["N", 0.8333, 0.1667, 0.0649], ["Ga", 0.0, 0.5, 0.1041], ["Ga", 0.1667, 0.8333, 0.1041], ["Ga", 0.0, 0.0, 0.1041], ["Ga", 0.1667, 0.3333, 0.1041], ["Ga", 0.3333, 0.6667, 0.1041], ["Ga", 0.3333, 0.1667, 0.1041], ["Ga", 0.5, 0.5, 0.1041], ["Ga", 0.6667, 0.8333, 0.1041], ["Ga", 0.5, 0.0, 0.1041], ["Ga", 0.6667, 0.3333, 0.1041], ["Ga", 0.8333, 0.6667, 0.1041], ["Ga", 0.8333, 0.1667, 0.1041], ["N", 0.1667, 0.6667, 0.117], ["N", 0.3333, 1.0, 0.117], ["N", 0.1667, 0.1667, 0.117], ["N", 0.3333, 0.5, 0.117], ["N", 0.5, 0.8333, 0.117], ["N", 0.5, 0.3333, 0.117], ["N", 0.6667, 0.6667, 0.117], ["N", 0.8333, 1.0, 0.117], ["N", 0.6667, 0.1667, 0.117], ["N", 0.8333, 0.5, 0.117], ["N", 0.0, 0.8333, 0.117], ["N", 1.0, 0.3333, 0.117], ["Ga", 0.1667, 0.6667, 0.1562], ["Ga", 0.3333, 1.0, 0.1562], ["Ga", 0.1667, 0.1667, 0.1562], ["Ga", 0.3333, 0.5, 0.1562], ["Ga", 0.5, 0.8333, 0.1562], ["Ga", 0.5, 0.3333, 0.1562], ["Ga", 0.6667, 0.6667, 0.1562], ["Ga", 0.8333, 1.0, 0.1562], ["Ga", 0.6667, 0.1667, 0.1562], ["Ga", 0.8333, 0.5, 0.1562], ["Ga", 0.0, 0.8333, 0.1562], ["Ga", 1.0, 0.3333, 0.1562], ["N", 0.0, 0.5, 0.1691], ["N", 0.1667, 0.8333, 0.1691], ["N", 0.0, 0.0, 0.1691], ["N", 0.1667, 0.3333, 0.1691], ["N", 0.3333, 0.6667, 0.1691], ["N", 0.3333, 0.1667, 0.1691], ["N", 0.5, 0.5, 0.1691], ["N", 0.6667, 0.8333, 0.1691], ["N", 0.5, 0.0, 0.1691], ["N", 0.6667, 0.3333, 0.1691], ["N", 0.8333, 0.6667, 0.1691], ["N", 0.8333, 0.1667, 0.1691], ["Ga", 0.0, 0.5, 0.2083], ["Ga", 0.1667, 0.8333, 0.2083], ["Ga", 0.0, 0.0, 0.2083], ["Ga", 0.1667, 0.3333, 0.2083], ["Ga", 0.3333, 0.6667, 0.2083], ["Ga", 0.3333, 0.1667, 0.2083], ["Ga", 0.5, 0.5, 0.2083], ["Ga", 0.6667, 0.8333, 0.2083], ["Ga", 0.5, 0.0, 0.2083], ["Ga", 0.6667, 0.3333, 0.2083], ["Ga", 0.8333, 0.6667, 0.2083], ["Ga", 0.8333, 0.1667, 0.2083], ["N", 0.1667, 0.6667, 0.2211], ["N", 0.3333, 1.0, 0.2211], ["N", 0.1667, 0.1667, 0.2211], ["N", 0.3333, 0.5, 0.2211], ["N", 0.5, 0.8333, 0.2211], ["N", 0.5, 0.3333, 0.2211], ["N", 0.6667, 0.6667, 0.2211], ["N", 0.8333, 1.0, 0.2211], ["N", 0.6667, 0.1667, 0.2211], ["N", 0.8333, 0.5, 0.2211], ["N", 0.0, 0.8333, 0.2211], ["N", 1.0, 0.3333, 0.2211], ["H", 0.3333, 1.0, 0.2416], ["H", 0.1667, 0.1667, 0.2416], ["H", 0.3333, 0.5, 0.2416], ["H", 0.5, 0.8333, 0.2416], ["H", 0.6667, 0.6667, 0.2416], ["H", 0.6667, 0.1667, 0.2416], ["H", 0.8333, 0.5, 0.2416], ["H", 0.0, 0.8333, 0.2416], ["H", 1.0, 0.3333, 0.2416], ["P", 0.4715, 0.8156, 0.9533], ["O", 0.3895, 0.8785, 0.7214], ["Si", 0.0066, 0.0895, 0.9328], ["O", 0.8623, 0.9371, 0.9267], ["P", 0.6823, 0.0834, 0.7501], ["O", 0.3112, 0.9597, 0.9124], ["O", 0.2617, 0.3329, 0.8818], ["O", 0.6906, 0.8737, 0.5975], ["O", 0.5, 0.2516, 0.8387], ["O", 0.4209, 0.3559, 0.626], ["O", 0.004, 0.3347, 0.636], ["P", 0.8756, 0.6159, 0.853], ["O", 0.2754, 0.1296, 0.6018], ["P", 0.2959, 0.2162, 0.6277], ["O", 0.0304, 0.9522, 0.812], ["O", 0.9724, 0.4717, 0.5986], ["O", 0.8768, 0.9883, 0.7776], ["O", 0.8189, 0.608, 0.8823], ["Si", 0.2915, 0.8055, 0.9102], ["O", 0.2145, 0.378, 0.9639], ["O", 0.9654, 0.6311, 0.9698], ["Si", 0.6502, 0.5966, 0.8127], ["O", 0.7491, 0.5841, 0.8356], ["O", 0.5382, 0.0871, 0.885], ["Si", 0.38, 0.4889, 0.889], ["O", 0.5669, 0.882, 0.8482], ["P", 0.9258, 0.0085, 0.8071], ["O", 0.4349, 0.8101, 0.9233], ["O", 0.506, 0.4447, 0.8096], ["O", 0.1529, 0.6992, 0.7364], ["O", 0.8384, 0.6298, 0.5966], ["O", 0.3686, 0.1819, 0.8929], ["O", 0.4386, 0.075, 0.6904], ["O", 0.0389, 0.1622, 0.8146], ["O", 0.5362, 0.5176, 0.8846], ["O", 0.8393, 0.1248, 0.7417], ["O", 0.3883, 0.6331, 0.5957], ["O", 0.459, 0.9382, 0.5976], ["O", 0.6925, 0.4965, 0.6358], ["P", 0.8893, 0.2696, 0.9456], ["O", 0.1532, 0.3593, 0.5942], ["O", 0.087, 0.1708, 0.7509], ["O", 0.2068, 0.7323, 0.6864], ["O", 0.9395, 0.2825, 0.8482], ["Si", 0.3551, 0.5028, 0.9521], ["O", 0.3095, 0.6178, 0.7166], ["O", 0.8382, 0.0056, 0.6386], ["O", 0.786, 0.4644, 0.7907], ["O", 0.3744, 0.9647, 0.6408], ["Si", 0.6587, 0.312, 0.9352], ["O", 0.8751, 0.4702, 0.8514], ["O", 0.9819, 0.4056, 0.9599], ["O", 0.3584, 0.659, 0.9637], ["P", 0.3843, 0.6492, 0.6265], ["O", 0.1997, 0.8498, 0.6012], ["O", 0.0705, 0.8737, 0.7371], ["O", 0.297, 0.2038, 0.8083], ["O", 0.071, 0.4874, 0.8822], ["Si", 0.2173, 0.6064, 0.8664], ["O", 0.1612, 0.2219, 0.6351], ["O", 0.9782, 0.6717, 0.7693], ["O", 0.2967, 0.1329, 0.6533], ["O", 0.4428, 0.9219, 0.9668], ["Si", 0.4184, 0.098, 0.6597], ["P", 0.4624, 0.2855, 0.8129], ["P", 0.331, 0.8728, 0.6157], ["P", 0.6573, 0.3443, 0.6285], ["O", 0.1135, 0.1044, 0.9094], ["O", 0.2673, 0.756, 0.8799], ["O", 0.9712, 0.2171, 0.9281], ["P", 0.9405, 0.0671, 0.749], ["O", 0.1291, 0.5488, 0.8381], ["O", 0.83, 0.2068, 0.5982], ["Si", 0.6732, 0.3385, 0.7726], ["O", 0.6617, 0.4289, 0.9164], ["O", 0.9668, 0.7814, 0.9285], ["O", 0.7096, 0.6828, 0.9216], ["O", 0.931, 0.8083, 0.6928], ["O", 0.7309, 0.6587, 0.7851], ["O", 0.0125, 0.738, 0.849], ["O", 0.0452, 0.0779, 0.9631], ["O", 0.3497, 0.5848, 0.8692], ["Si", 0.1531, 0.1103, 0.8241], ["P", 0.261, 0.7189, 0.7128], ["O", 0.89, 0.9422, 0.7292], ["O", 0.7689, 0.7508, 0.6298], ["Si", 0.2222, 0.1734, 0.8846], ["P", 0.8378, 0.7947, 0.9364], ["P", 0.9044, 0.3381, 0.615], ["O", 0.6127, 0.8345, 0.9605], ["O", 0.6217, 0.3051, 0.5996], ["P", 0.116, 0.7866, 0.7566], ["O", 0.563, 0.2383, 0.6492], ["O", 0.4927, 0.5114, 0.9642], ["P", 0.4418, 0.1008, 0.9026], ["O", 0.9434, 0.941, 0.5989], ["O", 0.171, 0.8852, 0.9656], ["O", 0.6175, 0.0963, 0.7223], ["O", 0.6885, 0.4433, 0.7482], ["O", 0.2265, 0.8786, 0.7748], ["O", 0.5169, 0.2506, 0.7867], ["O", 0.8203, 0.7792, 0.9669], ["Si", 0.1556, 0.359, 0.6256], ["O", 0.6004, 0.7006, 0.8245], ["O", 0.272, 0.5042, 0.6384], ["O", 0.7881, 0.2849, 0.9261], ["Si", 0.0685, 0.7498, 0.9484], ["P", 0.6635, 0.8289, 0.845], ["O", 0.167, 0.0988, 0.856], ["P", 0.8139, 0.9092, 0.6169], ["Si", 0.8032, 0.5909, 0.7654], ["O", 0.5138, 0.7156, 0.6413], ["P", 0.5048, 0.9837, 0.7023], ["O", 0.2932, 0.7282, 0.6274], ["O", 0.7976, 0.9504, 0.8241], ["O", 0.7118, 0.2197, 0.7643], ["Si", 0.6797, 0.5596, 0.8994], ["O", 0.3595, 0.5195, 0.9202], ["O", 0.7399, 0.8061, 0.8671], ["P", 0.9923, 0.4289, 0.8538], ["O", 0.817, 0.6933, 0.7378], ["O", 0.6729, 0.3515, 0.9658], ["O", 0.1583, 0.7061, 0.9289], ["O", 0.7984, 0.3481, 0.6349], ["P", 0.9246, 0.8187, 0.7217], ["O", 0.8007, 0.1498, 0.9651], ["O", 0.606, 0.9518, 0.7642], ["O", 0.5078, 0.1708, 0.9306], ["P", 0.7184, 0.6153, 0.614], ["O", 0.5866, 0.5646, 0.598], ["O", 0.5611, 0.9371, 0.681]]}, "structure_after_r2scan": {"lattice_angstrom": [[9.567, 5.524, 0.0], [-9.567, 5.524, 0.0], [0.0, 0.0, 49.876]], "sites_fractional": [["Ga", 0.9988, 0.4959, 0.5619], ["Ga", 0.1712, 0.8346, 0.5644], ["Ga", 0.9941, 0.9947, 0.5638], ["Ga", 0.1669, 0.3333, 0.5599], ["Ga", 0.3384, 0.6623, 0.5624], ["Ga", 0.3261, 0.1646, 0.5655], ["Ga", 0.5079, 0.5086, 0.5635], ["Ga", 0.6695, 0.837, 0.5619], ["Ga", 0.4962, 0.9922, 0.5615], ["Ga", 0.6614, 0.3297, 0.5626], ["Ga", 0.8366, 0.665, 0.5605], ["Ga", 0.8338, 0.1699, 0.5617], ["N", 0.1688, 0.6654, 0.5514], ["N", 0.3332, 0.003, 0.5506], ["N", 0.1619, 0.1612, 0.5504], ["N", 0.3387, 0.4976, 0.5488], ["N", 0.501, 0.8298, 0.5486], ["N", 0.4951, 0.3327, 0.5517], ["N", 0.6728, 0.6719, 0.5487], ["N", 0.8354, 0.0054, 0.5492], ["N", 0.6618, 0.1634, 0.5503], ["N", 0.8301, 0.4931, 0.5492], ["N", 0.0055, 0.8325, 0.5503], ["N", 0.9988, 0.3333, 0.5481], ["Ga", 0.1673, 0.6669, 0.5112], ["Ga", 0.333, 0.0009, 0.5112], ["Ga", 0.1659, 0.1651, 0.511], ["Ga", 0.3348, 0.5001, 0.5102], ["Ga", 0.5004, 0.8326, 0.5101], ["Ga", 0.4983, 0.3331, 0.5115], ["Ga", 0.6671, 0.6676, 0.5102], ["Ga", 0.834, 0.001, 0.5105], ["Ga", 0.666, 0.1662, 0.5107], ["Ga", 0.8327, 0.4986, 0.5103], ["Ga", 0.0016, 0.8339, 0.5109], ["Ga", 0.9995, 0.3332, 0.5098], ["N", 0.0, 0.5, 0.4976], ["N", 0.1667, 0.8333, 0.4976], ["N", 0.0, 0.0, 0.4976], ["N", 0.1667, 0.3333, 0.4976], ["N", 0.3333, 0.6667, 0.4976], ["N", 0.3333, 0.1667, 0.4976], ["N", 0.5, 0.5, 0.4976], ["N", 0.6667, 0.8333, 0.4976], ["N", 0.5, 0.0, 0.4976], ["N", 0.6667, 0.3333, 0.4976], ["N", 0.8333, 0.6667, 0.4976], ["N", 0.8333, 0.1667, 0.4976], ["Ga", 0.0, 0.5, 0.4584], ["Ga", 0.1667, 0.8333, 0.4584], ["Ga", 0.0, 0.0, 0.4584], ["Ga", 0.1667, 0.3333, 0.4584], ["Ga", 0.3333, 0.6667, 0.4584], ["Ga", 0.3333, 0.1667, 0.4584], ["Ga", 0.5, 0.5, 0.4584], ["Ga", 0.6667, 0.8333, 0.4584], ["Ga", 0.5, 0.0, 0.4584], ["Ga", 0.6667, 0.3333, 0.4584], ["Ga", 0.8333, 0.6667, 0.4584], ["Ga", 0.8333, 0.1667, 0.4584], ["N", 0.1667, 0.6667, 0.4456], ["N", 0.3333, 1.0, 0.4456], ["N", 0.1667, 0.1667, 0.4456], ["N", 0.3333, 0.5, 0.4456], ["N", 0.5, 0.8333, 0.4456], ["N", 0.5, 0.3333, 0.4456], ["N", 0.6667, 0.6667, 0.4456], ["N", 0.8333, 1.0, 0.4456], ["N", 0.6667, 0.1667, 0.4456], ["N", 0.8333, 0.5, 0.4456], ["N", 0.0, 0.8333, 0.4456], ["N", 1.0, 0.3333, 0.4456], ["Ga", 0.1667, 0.6667, 0.4063], ["Ga", 0.3333, 1.0, 0.4063], ["Ga", 0.1667, 0.1667, 0.4063], ["Ga", 0.3333, 0.5, 0.4063], ["Ga", 0.5, 0.8333, 0.4063], ["Ga", 0.5, 0.3333, 0.4063], ["Ga", 0.6667, 0.6667, 0.4063], ["Ga", 0.8333, 1.0, 0.4063], ["Ga", 0.6667, 0.1667, 0.4063], ["Ga", 0.8333, 0.5, 0.4063], ["Ga", 0.0, 0.8333, 0.4063], ["Ga", 1.0, 0.3333, 0.4063], ["N", 0.0, 0.5, 0.3935], ["N", 0.1667, 0.8333, 0.3935], ["N", 0.0, 0.0, 0.3935], ["N", 0.1667, 0.3333, 0.3935], ["N", 0.3333, 0.6667, 0.3935], ["N", 0.3333, 0.1667, 0.3935], ["N", 0.5, 0.5, 0.3935], ["N", 0.6667, 0.8333, 0.3935], ["N", 0.5, 0.0, 0.3935], ["N", 0.6667, 0.3333, 0.3935], ["N", 0.8333, 0.6667, 0.3935], ["N", 0.8333, 0.1667, 0.3935], ["Ga", 0.0, 0.5, 0.3543], ["Ga", 0.1667, 0.8333, 0.3543], ["Ga", 0.0, 0.0, 0.3543], ["Ga", 0.1667, 0.3333, 0.3543], ["Ga", 0.3333, 0.6667, 0.3543], ["Ga", 0.3333, 0.1667, 0.3543], ["Ga", 0.5, 0.5, 0.3543], ["Ga", 0.6667, 0.8333, 0.3543], ["Ga", 0.5, 0.0, 0.3543], ["Ga", 0.6667, 0.3333, 0.3543], ["Ga", 0.8333, 0.6667, 0.3543], ["Ga", 0.8333, 0.1667, 0.3543], ["N", 0.1667, 0.6667, 0.3414], ["N", 0.3333, 1.0, 0.3414], ["N", 0.1667, 0.1667, 0.3414], ["N", 0.3333, 0.5, 0.3414], ["N", 0.5, 0.8333, 0.3414], ["N", 0.5, 0.3333, 0.3414], ["N", 0.6667, 0.6667, 0.3414], ["N", 0.8333, 1.0, 0.3414], ["N", 0.6667, 0.1667, 0.3414], ["N", 0.8333, 0.5, 0.3414], ["N", 0.0, 0.8333, 0.3414], ["N", 1.0, 0.3333, 0.3414], ["H", 0.3333, 1.0, 0.321], ["H", 0.1667, 0.1667, 0.321], ["H", 0.3333, 0.5, 0.321], ["H", 0.5, 0.8333, 0.321], ["H", 0.6667, 0.6667, 0.321], ["H", 0.6667, 0.1667, 0.321], ["H", 0.8333, 0.5, 0.321], ["H", 0.0, 0.8333, 0.321], ["H", 1.0, 0.3333, 0.321], ["Ga", 0.9931, 0.5047, 0.9947], ["Ga", 0.1663, 0.8406, 0.0006], ["Ga", 0.0014, 0.0053, 0.9973], ["Ga", 0.1678, 0.3368, 0.9993], ["Ga", 0.3331, 0.665, 0.0039], ["Ga", 0.3324, 0.1669, 0.0062], ["Ga", 0.5032, 0.5027, 0.0008], ["Ga", 0.6694, 0.8301, 0.9975], ["Ga", 0.4982, 0.9947, 0.002], ["Ga", 0.6681, 0.3363, 0.0008], ["Ga", 0.8452, 0.6721, 0.9965], ["Ga", 0.8323, 0.1686, 0.0009], ["N", 0.1653, 0.6681, 0.0111], ["N", 0.3361, 0.0021, 0.014], ["N", 0.1671, 0.1697, 0.013], ["N", 0.3347, 0.5004, 0.0144], ["N", 0.5038, 0.8309, 0.0139], ["N", 0.4995, 0.3341, 0.0132], ["N", 0.6724, 0.6676, 0.0118], ["N", 0.8314, 0.9994, 0.0112], ["N", 0.6622, 0.1651, 0.0129], ["N", 0.8338, 0.5014, 0.0131], ["N", 0.0, 0.8411, 0.0129], ["N", 0.0008, 0.3366, 0.012], ["Ga", 0.1644, 0.6654, 0.0513], ["Ga", 0.3334, 0.9989, 0.0532], ["Ga", 0.1645, 0.1669, 0.0524], ["Ga", 0.3333, 0.4992, 0.0527], ["Ga", 0.5017, 0.8328, 0.0526], ["Ga", 0.5016, 0.3351, 0.0527], ["Ga", 0.6688, 0.6677, 0.0511], ["Ga", 0.8328, 0.9991, 0.051], ["Ga", 0.6664, 0.167, 0.0521], ["Ga", 0.835, 0.5016, 0.0515], ["Ga", 0.9983, 0.834, 0.0515], ["Ga", 0.0005, 0.335, 0.0511], ["N", 0.0, 0.5, 0.0649], ["N", 0.1667, 0.8333, 0.0649], ["N", 0.0, 0.0, 0.0649], ["N", 0.1667, 0.3333, 0.0649], ["N", 0.3333, 0.6667, 0.0649], ["N", 0.3333, 0.1667, 0.0649], ["N", 0.5, 0.5, 0.0649], ["N", 0.6667, 0.8333, 0.0649], ["N", 0.5, 0.0, 0.0649], ["N", 0.6667, 0.3333, 0.0649], ["N", 0.8333, 0.6667, 0.0649], ["N", 0.8333, 0.1667, 0.0649], ["Ga", 0.0, 0.5, 0.1041], ["Ga", 0.1667, 0.8333, 0.1041], ["Ga", 0.0, 0.0, 0.1041], ["Ga", 0.1667, 0.3333, 0.1041], ["Ga", 0.3333, 0.6667, 0.1041], ["Ga", 0.3333, 0.1667, 0.1041], ["Ga", 0.5, 0.5, 0.1041], ["Ga", 0.6667, 0.8333, 0.1041], ["Ga", 0.5, 0.0, 0.1041], ["Ga", 0.6667, 0.3333, 0.1041], ["Ga", 0.8333, 0.6667, 0.1041], ["Ga", 0.8333, 0.1667, 0.1041], ["N", 0.1667, 0.6667, 0.117], ["N", 0.3333, 1.0, 0.117], ["N", 0.1667, 0.1667, 0.117], ["N", 0.3333, 0.5, 0.117], ["N", 0.5, 0.8333, 0.117], ["N", 0.5, 0.3333, 0.117], ["N", 0.6667, 0.6667, 0.117], ["N", 0.8333, 1.0, 0.117], ["N", 0.6667, 0.1667, 0.117], ["N", 0.8333, 0.5, 0.117], ["N", 0.0, 0.8333, 0.117], ["N", 1.0, 0.3333, 0.117], ["Ga", 0.1667, 0.6667, 0.1562], ["Ga", 0.3333, 1.0, 0.1562], ["Ga", 0.1667, 0.1667, 0.1562], ["Ga", 0.3333, 0.5, 0.1562], ["Ga", 0.5, 0.8333, 0.1562], ["Ga", 0.5, 0.3333, 0.1562], ["Ga", 0.6667, 0.6667, 0.1562], ["Ga", 0.8333, 1.0, 0.1562], ["Ga", 0.6667, 0.1667, 0.1562], ["Ga", 0.8333, 0.5, 0.1562], ["Ga", 0.0, 0.8333, 0.1562], ["Ga", 1.0, 0.3333, 0.1562], ["N", 0.0, 0.5, 0.1691], ["N", 0.1667, 0.8333, 0.1691], ["N", 0.0, 0.0, 0.1691], ["N", 0.1667, 0.3333, 0.1691], ["N", 0.3333, 0.6667, 0.1691], ["N", 0.3333, 0.1667, 0.1691], ["N", 0.5, 0.5, 0.1691], ["N", 0.6667, 0.8333, 0.1691], ["N", 0.5, 0.0, 0.1691], ["N", 0.6667, 0.3333, 0.1691], ["N", 0.8333, 0.6667, 0.1691], ["N", 0.8333, 0.1667, 0.1691], ["Ga", 0.0, 0.5, 0.2083], ["Ga", 0.1667, 0.8333, 0.2083], ["Ga", 0.0, 0.0, 0.2083], ["Ga", 0.1667, 0.3333, 0.2083], ["Ga", 0.3333, 0.6667, 0.2083], ["Ga", 0.3333, 0.1667, 0.2083], ["Ga", 0.5, 0.5, 0.2083], ["Ga", 0.6667, 0.8333, 0.2083], ["Ga", 0.5, 0.0, 0.2083], ["Ga", 0.6667, 0.3333, 0.2083], ["Ga", 0.8333, 0.6667, 0.2083], ["Ga", 0.8333, 0.1667, 0.2083], ["N", 0.1667, 0.6667, 0.2211], ["N", 0.3333, 1.0, 0.2211], ["N", 0.1667, 0.1667, 0.2211], ["N", 0.3333, 0.5, 0.2211], ["N", 0.5, 0.8333, 0.2211], ["N", 0.5, 0.3333, 0.2211], ["N", 0.6667, 0.6667, 0.2211], ["N", 0.8333, 1.0, 0.2211], ["N", 0.6667, 0.1667, 0.2211], ["N", 0.8333, 0.5, 0.2211], ["N", 0.0, 0.8333, 0.2211], ["N", 1.0, 0.3333, 0.2211], ["H", 0.3333, 1.0, 0.2416], ["H", 0.1667, 0.1667, 0.2416], ["H", 0.3333, 0.5, 0.2416], ["H", 0.5, 0.8333, 0.2416], ["H", 0.6667, 0.6667, 0.2416], ["H", 0.6667, 0.1667, 0.2416], ["H", 0.8333, 0.5, 0.2416], ["H", 0.0, 0.8333, 0.2416], ["H", 1.0, 0.3333, 0.2416], ["P", 0.4692, 0.8187, 0.953], ["O", 0.3852, 0.8531, 0.7144], ["Si", 0.0048, 0.1066, 0.9335], ["O", 0.8635, 0.9533, 0.9269], ["P", 0.6501, 0.0331, 0.7527], ["O", 0.3222, 0.9757, 0.9144], ["O", 0.2578, 0.3396, 0.8804], ["O", 0.6917, 0.8741, 0.5976], ["O", 0.4858, 0.25, 0.8442], ["O", 0.4175, 0.3506, 0.6254], ["O", 0.9997, 0.331, 0.6363], ["P", 0.8789, 0.5832, 0.8524], ["O", 0.2681, 0.1254, 0.6018], ["P", 0.2922, 0.2115, 0.6282], ["O", 0.0418, 0.9397, 0.8145], ["O", 0.9737, 0.4726, 0.599], ["O", 0.8428, 0.9475, 0.7859], ["O", 0.8176, 0.5698, 0.8811], ["Si", 0.2946, 0.8196, 0.9103], ["O", 0.2147, 0.3812, 0.964], ["O", 0.9671, 0.6441, 0.9696], ["Si", 0.6623, 0.5722, 0.8108], ["O", 0.7581, 0.554, 0.8332], ["O", 0.5444, 0.1068, 0.8865], ["Si", 0.3792, 0.4928, 0.889], ["O", 0.5898, 0.8428, 0.8574], ["P", 0.9251, 0.9812, 0.8122], ["O", 0.4341, 0.8143, 0.923], ["O", 0.5103, 0.4284, 0.809], ["O", 0.1331, 0.6822, 0.723], ["O", 0.8336, 0.6265, 0.5967], ["O", 0.3682, 0.1952, 0.8954], ["O", 0.443, 0.0825, 0.6921], ["O", 0.0282, 0.1396, 0.8174], ["O", 0.5297, 0.5139, 0.8831], ["O", 0.8103, 0.0737, 0.7468], ["O", 0.3797, 0.6325, 0.5964], ["O", 0.4604, 0.9284, 0.5964], ["O", 0.6892, 0.498, 0.6362], ["P", 0.8874, 0.2877, 0.9453], ["O", 0.1465, 0.3505, 0.5948], ["O", 0.0428, 0.0809, 0.7522], ["O", 0.2105, 0.8268, 0.6793], ["O", 0.9692, 0.2718, 0.8553], ["Si", 0.3553, 0.5052, 0.9521], ["O", 0.2566, 0.6215, 0.6886], ["O", 0.8442, 0.0097, 0.638], ["O", 0.7755, 0.4278, 0.789], ["O", 0.3948, 0.987, 0.6379], ["Si", 0.6643, 0.3467, 0.9347], ["O", 0.8786, 0.4381, 0.8501], ["O", 0.9869, 0.4192, 0.9604], ["O", 0.358, 0.6617, 0.9636], ["P", 0.3838, 0.6466, 0.6274], ["O", 0.2047, 0.8452, 0.6017], ["O", 0.9965, 0.8048, 0.725], ["O", 0.2934, 0.1975, 0.8107], ["O", 0.0746, 0.4983, 0.8845], ["Si", 0.2183, 0.6165, 0.8679], ["O", 0.1595, 0.2197, 0.6359], ["O", 0.9472, 0.6075, 0.7566], ["O", 0.2926, 0.1278, 0.6536], ["O", 0.4376, 0.9222, 0.9669], ["Si", 0.4166, 0.097, 0.6611], ["P", 0.4573, 0.2719, 0.8167], ["P", 0.3392, 0.8756, 0.6162], ["P", 0.654, 0.3447, 0.6295], ["O", 0.1166, 0.1217, 0.9113], ["O", 0.266, 0.7698, 0.8799], ["O", 0.9669, 0.2318, 0.928], ["P", 0.8926, 0.9962, 0.7539], ["O", 0.1375, 0.5353, 0.8399], ["O", 0.826, 0.2093, 0.5983], ["Si", 0.6527, 0.29, 0.7754], ["O", 0.6613, 0.4619, 0.917], ["O", 0.9696, 0.798, 0.9281], ["O", 0.7156, 0.7021, 0.9197], ["O", 0.8069, 0.771, 0.6918], ["O", 0.7309, 0.6249, 0.7821], ["O", 0.0162, 0.7057, 0.8484], ["O", 0.0374, 0.0943, 0.9643], ["O", 0.352, 0.5995, 0.8721], ["Si", 0.1529, 0.1013, 0.8268], ["P", 0.2388, 0.7377, 0.6975], ["O", 0.8096, 0.8537, 0.7399], ["O", 0.7706, 0.7522, 0.6298], ["Si", 0.2226, 0.1832, 0.886], ["P", 0.8383, 0.8086, 0.9358], ["P", 0.9024, 0.339, 0.6156], ["O", 0.6116, 0.8408, 0.9602], ["O", 0.619, 0.3044, 0.6004], ["P", 0.0709, 0.7425, 0.744], ["O", 0.5619, 0.2442, 0.6509], ["O", 0.4931, 0.5168, 0.9646], ["P", 0.4489, 0.1204, 0.9044], ["O", 0.9429, 0.9373, 0.5985], ["O", 0.1681, 0.8994, 0.9661], ["O", 0.6042, 0.0693, 0.7251], ["O", 0.6484, 0.3739, 0.7491], ["O", 0.168, 0.8461, 0.7627], ["O", 0.5083, 0.2137, 0.7936], ["O", 0.8196, 0.7903, 0.9663], ["Si", 0.152, 0.3554, 0.6263], ["O", 0.6271, 0.6864, 0.8246], ["O", 0.2663, 0.5027, 0.6383], ["O", 0.7943, 0.3156, 0.9261], ["Si", 0.0688, 0.7645, 0.9483], ["P", 0.6794, 0.7891, 0.8492], ["O", 0.1645, 0.0934, 0.8587], ["P", 0.8156, 0.909, 0.6169], ["Si", 0.7742, 0.5331, 0.7609], ["O", 0.5162, 0.701, 0.641], ["P", 0.5048, 0.982, 0.7005], ["O", 0.3083, 0.74, 0.6308], ["O", 0.8235, 0.9204, 0.8355], ["O", 0.6796, 0.1605, 0.7702], ["Si", 0.6901, 0.589, 0.8939], ["O", 0.3596, 0.5182, 0.9205], ["O", 0.7419, 0.7352, 0.8703], ["P", 0.006, 0.417, 0.8568], ["O", 0.7515, 0.6103, 0.7325], ["O", 0.6807, 0.3798, 0.9659], ["O", 0.1615, 0.7223, 0.9294], ["O", 0.797, 0.3505, 0.6353], ["P", 0.8373, 0.7529, 0.7192], ["O", 0.7946, 0.1679, 0.9645], ["O", 0.5652, 0.8946, 0.7636], ["O", 0.5168, 0.1963, 0.9317], ["P", 0.7156, 0.6152, 0.6144], ["O", 0.5842, 0.566, 0.5982], ["O", 0.5767, 0.9681, 0.6774]]}, "definitions": "The barrier for holes is the channel's valence edge less the insulator's, and that for electrons is the insulator's conduction edge less the channel's. By our own rule, the glass's valence edge passes over one filled level for every 20 anions, which in oxides usually puts it 0.2 to 0.7 eV under the highest, and with nitrogen can put it further. Its conduction edge passes over up to as many empty levels that are spread over fewer than ten atoms.", "notes_on_the_results": {"why_null": "Most of this design's stacks have no gap, so charge can cross their interfaces and pin the line-up. The mean barriers are left null, as are those of each stack with no gap."}, "run_times": ["r²SCAN and HSE06 on the channel's crystal (4 atoms): 11 s on 16 vCPUs (Intel Xeon).", "melt, quench and vibrations of the glass with PET-MAD, 6 runs (109 atoms): 1,825 to 2,871 s each on 4 vCPUs (AMD EPYC).", "r²SCAN relaxation of the glass in the DFT code, 5 runs (109 atoms): 256 to 738 s each on 16 vCPUs (Intel Xeon).", "levels of the glass in the DFT code, once with HSE06 and twice with dielectric-dependent PBE0, 5 runs (109 atoms): 315 to 502 s each on 16 vCPUs (Intel Xeon).", "r²SCAN relaxation of the glass in the DFT code, with no result: 1,311 s on 16 vCPUs (Intel Xeon).", "melt and quench of the insulator on the channel with PET-MAD, 10 runs (299 atoms): 654 to 2,004 s each on 16 vCPUs (AMD EPYC, Intel Xeon).", "r²SCAN relaxation of the stack in the DFT code, 10 runs (389 atoms): 592 to 1,245 s each on 16 vCPUs (Intel Xeon)."]}